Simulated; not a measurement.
{"step": "Ir(CH2CHCH2)3* + O* → Ir(CH2CHCH2)2(CH2CHCH)* + OH*", "covered_by": "O*, 14 in the cell, or 7.7 a nm²", "face": "Ir(211)", "about": "Part of a network of reactions for the thermal atomic layer deposition of Ir on itself. The slab was cut from the crystal at rev-vdW-DF2's lattice (a = 3.859 Å), and is 8.5 Å thick, with its lowest 50% of atoms held. It has (111) terraces three atoms wide, between (100) steps. In rev-vdW-DF2's tests of this slab with Cl, CO and an adatom, a finer k-mesh than the energies' moved an energy of adsorption by up to 0.008 eV (0.4%), a wider cell (where the site was the same) by 0.009 eV (0.5%), and more held layers by 0.02 eV (1.2%), where the percentages are of those energies' mean size.", "method": "Plane-wave PAW DFT in our DFT code. rev-vdW-DF2 made the structures and vibrations, from starts that learned potentials proposed, and r²SCAN+rVV10, optB88-vdW and RPBE are single points on those structures. optB88-vdW is close kin to rev-vdW-DF2, so their agreement shows little. RPBE has no dispersion, so it binds large fragments too weakly, to the slab and to each other. A star marks what is adsorbed. Energies are electronic, with no zero-point energy unless they say so. PET-MAD ran with D3 dispersion. The slab is Ir120, with its lowest 60 atoms held, in a cell of 1.82 nm² by 25 Å, with a dipole correction. Its k-mesh is 2×2 shifted for structures and 2×2 shifted for energies, which are extrapolated from a Gaussian smearing of 0.2 eV. Each energy had a search for lower electronic states. rev-vdW-DF2's also tested for a magnet, and the other methods have spin only where it found one. In a bond or a structure the slab's atoms are marked (s) and the layer's (l), and z is from the slab's highest atom under the layer alone. Atoms count as bonded within 1.22 times the sum of their covalent radii plus 0.1 Å, and hollows of different stacking aren't told apart. Wavenumbers are with the slab held still, so by the reduced mass the stretch of a bond to one of its atoms is too low, by up to about half where that atom is much the lighter. The layer is held still too, so the stretch of a heavy atom's bond to one of its light atoms can be several times too low. The layer's copies are spectators, and whatever the equation names is added to them. Every structure has that same count, which stay whole on the slab but are arranged anew, and its energy is taken against the layer alone, as its own search arranged it, which needn't be the lowest way. What is added can squeeze the spectators into the rest of a small cell, which can cost more than on a wide face at this coverage. Only a metal atom that is added, bare or in a complex, may bond to spectators, and not if one of its ligands is their like. Any other bond to one counts as another species, and so as another step. Whether such a layer would form, or last at a process's temperature, isn't tested here. Each reactant and product is at its lowest found, in a cell of its own with the whole layer. But Ir(CH2CHCH2)3* was sought by landing the free molecule, so a lower form may lie behind a barrier. A path may pass through such a form, and the values still count from the given one.", "the_layer_alone_in_rev-vdW-DF2": {"copies_by_their_bonds": {"O to 2 Ir": 10, "O to 3 Ir": 4}}, "search": "The learned potential PET-MAD began 18 scans and 40 guesses with the bonds half made, tried tops in 64 further arrangements of the spectators, and refined the lowest. DFT tried 3 of its lowest paths, and a lower one may exist. Moves between sites, of the spectators too, are taken to be faster than the step.", "known_errors": ["Against 15 barriers of small molecules on Ru, Rh, Ir and NiAl, derived from measurements (three are those of functionals that match molecular beams, one of them RPBE), the mean absolute error was 0.41 eV (46% of the mean size) in rev-vdW-DF2, 0.50 (55%) in r²SCAN+rVV10, 0.35 (39%) in optB88-vdW and 0.16 (18%) in RPBE. On average rev-vdW-DF2 put the 7 from the gas 0.56 eV (77%) too low, the 5 splittings on the surface 0.29 eV (31%) too low and the 3 recombinations 0.28 eV (22%) too high. In rev-vdW-DF2, 29 differences between them of over 0.2 eV (0.87 on average) were 58% off, and 86% had the right sign. So rev-vdW-DF2 missed our pass mark (0.2 eV and 25%, with differences under 50% off and 85% right in sign). RPBE met it. Trends between faces are barely tested. No measured case had a halogen, a precursor or a large ligand, or was on Mo or a silicide.", "In all 26 whole reactions that were checked against tabulated enthalpies (of metal halides, carbonyls and RuO₄), all four methods put the way from the gaseous precursor to the film too far uphill, by a mean 1.6 to 1.9 eV a molecule (47% to 57% of the mean size). Their spread doesn't show this error, and how it's shared among the steps is unknown.", "That check is of clean faces. Among spectators only two values were checked, water's binding among O on Ru and CO's barrier to burning among O on Rh (with 0.44 of a layer, against the measured 0.5), and the mean absolute error was 0.18 eV (20% of the mean size) in rev-vdW-DF2, 0.33 (37%) in r²SCAN+rVV10, 0.18 (21%) in optB88-vdW and 0.27 (30%) in RPBE. These are too few for a pass.", "A lower arrangement may exist. A fragment that is no step's reactant has seldom had such a start.", "Of 161 random states and tops on covered faces, a search twice as long from another seed found one lower by over 0.1 eV for 29 (18%), by 1.12 eV at most, and only a higher one for 25. It found one for 1 of the 2 that had none.", "In 14 random cases with no spin in the narrower cells, VASP's r²SCAN+rVV10 gave the saddles' heights over their two ends within 0.008 eV of this program's on average (1.0% of their mean size), and 0.04 eV at worst."], "outcome": "The top is a saddle that was converged on DFT's forces, with a negative curvature along its mode. DFT relaxations from its two sides gave the structures before and after it. Those could stop at 0.05 eV/Å, so either may be a shelf and no true minimum.", "top_above_the_reactants_eV": {"covered": {"r²SCAN+rVV10": 0.7, "optB88-vdW": 1.55, "RPBE": 3.12}, "clean": {"rev-vdW-DF2": 1.91, "r²SCAN+rVV10": 2.13, "optB88-vdW": 1.89, "RPBE": 2.28}}, "rise_of_the_top_from_the_clean_face_eV": {"r²SCAN+rVV10": 3.56, "optB88-vdW": 3.88, "RPBE": 5.04, "signs": "agree"}, "rates": {"about": "By transition-state theory, at kT/h over the highest in free energy of the top and the two sides, with no tunnelling, diffusion or count of equivalent paths. Where two fragments meet, a constant is per site, and is to be multiplied by both coverages. The adsorbate's atoms vibrate harmonically on a rigid slab, with imaginary modes and those under 50 cm⁻¹ raised to that, which understates the entropy of what is loosely bound. They leave out the layer's own vibrations and the entropy of its arrangements. The products apart have no energy here, so no rise to them is counted.", "°C": [200, 300, 400], "forward": {"rev-vdW-DF2_zero_point_change_to_the_top_eV": -0.17, "rev-vdW-DF2_prefactor_over_the_top_at_300_°C_per_s": "1.2e+11", "log10_rate_constant_per_s": {"rev-vdW-DF2": [1.1, 2.8, 4.0], "r²SCAN+rVV10": [5.5, 6.4, 7.1], "optB88-vdW": [-3.6, -1.0, 0.8], "RPBE": [-20.4, -14.9, -11.0], "range": [25.9, 21.3, 18.1], "range_without_RPBE": [9.1, 7.4, 6.3]}}}, "in_rev-vdW-DF2": {"apart": {"Ir(CH2CHCH2)3*": "C to 1 Ir; Ir to a spectator's O", "O*": "O to 3 Ir"}, "along_the_path": {"before": {"eV_against_the_top_on_the_structures_mesh": -0.72, "parting_C2–H3_Å": 1.1, "forming_H3–O26_Å": 2.34, "bonded": "Ir to 5 Ir; C to 1 Ir (×5); O to 2 Ir"}, "top": {"eV_against_the_top_on_the_structures_mesh": 0.0, "parting_C2–H3_Å": 1.35, "forming_H3–O26_Å": 1.29, "bonded": "Ir to 5 Ir; C to 1 Ir (×5); O to 2 Ir"}, "after": {"eV_against_the_top_on_the_structures_mesh": -0.76, "parting_C2–H3_Å": 2.7, "forming_H3–O26_Å": 0.98, "bonded": "Ir to 5 Ir; C to 1 Ir (×5); O to 2 Ir"}}, "at_the_top": {"bonds_to_the_slab_Å": {"Ir1–Ir(s)": [2.68, 2.71, 2.72, 2.74, 2.75], "C2–Ir(s)": [2.04], "C10–Ir(s)": [2.12], "C15–Ir(s)": [2.15], "C18–Ir(s)": [2.26], "C21–Ir(s)": [2.24], "O26–Ir(s)": [2.03, 2.03]}, "own_bonds_Å": {"C2–H3": 1.35, "Ir1–C5": 2.3, "C2–C5": 1.45, "Ir1–C7": 2.17, "C5–C7": 1.42, "Ir1–C13": 2.25, "C10–C13": 1.49, "C13–C15": 1.47, "C18–C21": 1.42, "Ir1–C23": 2.15, "C21–C23": 1.48}, "bader_charge_e": -0.39, "bader_charges_e": {"Ir1": 0.32, "C2": -0.27, "C5": -0.05, "C7": -0.09, "C10": -0.12, "C13": -0.07, "C15": -0.08, "C18": -0.12, "C21": -0.05, "C23": -0.08, "O26": -0.78}, "work_function_eV": {"the_layer_alone": 6.82, "with_it": 5.59}, "wavenumbers_cm-1": "1503i 93 121 128 148 168 177 198 223 238 254 282 283 303 317 370 374 405 412 445 465 474 492 504 547 586 591 598 715 759 776 785 813 816 900 909 917 951 961 980 1002 1007 1010 1033 1040 1067 1084 1087 1112 1163 1166 1192 1223 1224 1236 1277 1288 1348 1373 1399 1412 1436 1446 1455 2934 2937 2947 2955 2968 2993 3009 3016 3023 3040 3051 3056 3099 3100", "to_the_nearest_spectators_Å": ["H8–O(l) 2.35", "H20–O(l) 2.41", "H19–O(l) 2.45"], "structure_Å": "Ir1 0.00 0.00 0.81; C2 0.96 3.06 1.15; H3 2.24 3.27 1.53; H4 0.37 3.96 1.39; C5 0.54 1.93 1.95; H6 -0.29 2.15 2.63; C7 1.33 0.81 2.32; H8 2.39 0.77 2.02; H9 1.13 0.36 3.29; C10 -2.55 1.07 2.01; H11 -2.29 2.08 2.37; H12 -3.60 0.85 2.24; C13 -1.60 0.00 2.40; H14 -1.03 0.13 3.33; C15 -2.19 -1.33 2.18; H16 -1.71 -2.16 2.71; H17 -3.28 -1.38 2.30; C18 2.41 -3.49 1.33; H19 1.59 -4.21 1.30; H20 3.35 -3.88 1.73; C21 2.11 -2.12 1.54; H22 2.89 -1.49 1.98; C23 0.71 -1.75 1.83; H24 0.60 -1.58 2.91; H25 0.07 -2.59 1.54; O26 3.51 3.44 1.50; Ir(s) -0.24 1.26 -1.59; Ir(s) 0.28 -1.42 -1.53; Ir(s) 2.15 0.32 -0.85; Ir(s) -2.36 0.90 -0.09; Ir(s) -1.92 -1.77 0.09; Ir(s) 1.57 3.04 -0.80; Ir(s) 2.66 -2.38 -0.62; Ir(s) 3.97 2.17 -0.02; Ir(s) 3.47 4.77 -0.03; O(l) 4.61 0.89 1.27; O(l) 5.66 -4.49 1.36; O(l) -0.41 -5.63 1.26"}}, "notes": ["Ir(CH2CHCH2)3* is bound differently on the clean face (Ir to 5 Ir; C to 1 Ir (×4); C to 2 Ir; H to 1 Ir), so the two faces' values are of unlike states.", "Some of the clean face's values are from a cell of another width."], "run_times": ["a search for a fragment's layers with the learned potential PET-MAD (158 atoms): 4,424 s on 16 vCPUs (AMD EPYC).", "anneals by molecular dynamics, and relaxations with a learned potential, and not DFT (134 atoms): 85 s on one shared H100.", "relaxations with a learned potential, and not DFT (134 atoms): 1 s on one shared H100.", "rev-vdW-DF2 relaxation of a slab in our DFT code, 4 runs (134 atoms): 183 to 268 s each on 16 vCPUs (AMD EPYC, Intel Xeon).", "rev-vdW-DF2 single point on a slab in our DFT code, with a search for lower electronic states, 3 runs (134 to 160 atoms): 117 to 498 s each on 16 vCPUs (AMD EPYC).", "a search for a fragment's poses with the learned potential PET-MAD (145 atoms): 1,991 s on 16 vCPUs (Intel Xeon).", "a search for a step's saddles with the learned potential PET-MAD, 2 runs (146 to 160 atoms): 3,135 to 3,396 s each on 16 vCPUs (AMD EPYC, Intel Xeon).", "a search for a fragment's poses among spectators with the learned potential PET-MAD (159 atoms): 1,537 s on 16 vCPUs (AMD EPYC).", "rev-vdW-DF2 search for a saddle and its ends in our DFT code, with the learned potential PET-MAD choosing the steps (160 atoms): 4,813 s on 16 vCPUs (AMD EPYC).", "r²SCAN+rVV10 single point on a slab in our DFT code, with a search for lower electronic states, 2 runs (134 to 160 atoms): 492 to 521 s each on 16 vCPUs (Intel Xeon).", "optB88-vdW single point on a slab in our DFT code, with a search for lower electronic states, 2 runs (134 to 160 atoms): 153 to 179 s each on 16 vCPUs (Intel Xeon).", "RPBE single point on a slab in our DFT code, with a search for lower electronic states, 2 runs (134 to 160 atoms): 169 to 170 s each on 16 vCPUs (Intel Xeon).", "rev-vdW-DF2 force constants of an adsorbate by finite differences in our DFT code, 5 runs (160 atoms): 1,300 to 3,012 s each on 16 vCPUs (AMD EPYC, Intel Xeon)."]}